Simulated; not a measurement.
{"formula": "Hf3NbAl2C2", "space_group": "P3m1", "property": "Bader charges", "method": {"name": "r²SCAN, with Bader's analysis of the density", "program": "our DFT code", "known_error": "In our tests on over 100 crystals, our DFT code's and VASP's mean charges of an element differed by 0.01 e in the median, and by about 0.3 e at most, in perchlorates, where our DFT code's match a calculation with all the electrons."}, "notes": ["Sites are numbered by element in the order of the structure's list, and are given only where an element's atoms differ by 0.05 e or more.", "A Bader charge is not an oxidation state: in a salt it's usually smaller, and in an alloy it also counts how the atoms share the space.", "Our own script averages the atoms' charges, and gives any maximum of the density on a bond between two like atoms of a non-metal or metalloid to those atoms.", "Electrons between the atoms, as in an electride, count as an atom's unless the density has a maximum there.", "The values leave out spin–orbit coupling."], "structure": {"cell": {"a": 3.214, "c": 14.282}, "sites": [["Hf", "1a", 0, 0, 0], ["Hf", "1a", 0, 0, 0.3289], ["Hf", "1b", "1/3", "2/3", 0.5067], ["Nb", "1b", "1/3", "2/3", 0.8254], ["Al", "1a", 0, 0, 0.6702], ["Al", "1b", "1/3", "2/3", 0.1647], ["C", "1c", "2/3", "1/3", 0.4171], ["C", "1c", "2/3", "1/3", 0.9109]], "relaxed_in": "r²SCAN", "starting_structure": "a calculated one, made by putting other elements into a structure from the Materials Project or the Crystallography Open Database and relaxing it with the learned potential PET-OMat"}, "values": {"mean_charges_e": {"Hf": 1.55, "Nb": 1.07, "Al": -0.73, "C": -2.13}, "charges_of_unlike_sites_e": {"Al1": -0.58, "Al2": -0.88, "C1": -2.22, "C2": -2.05}, "mean_basin_volumes_Å3": {"Hf": 14.0, "Nb": 15.4, "Al": 22.3, "C": 12.9}}, "ground_state": {"method": "r²SCAN", "program": "our DFT code", "energy_above_hull_meV_per_atom": 57, "magnetic_order": "none"}, "run_times": {"this_property": ["Our DFT code, r²SCAN single point with Bader charges (8 atoms, 900 k-points): 46 s on 4 vCPUs (AMD EPYC)."]}}